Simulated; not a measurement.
{"property": "formation energy and charge levels of a defect in a 2D semiconductor or insulator", "host": "monolayer MoSSe (Janus 2H)", "formula": "MoSSe", "defect": "an adatom of Li on the Se face", "symbol": "Li_ad", "series": ["Adatoms on the Se face, in monolayer MoSSe, with what is put in changing", "Monolayers with Li as an adatom, with the host changing"], "method": "Plane-wave PAW DFT in our DFT code, on a free-standing monolayer that repeats only in its plane, with no symmetry and no vibrations. r²SCAN+rVV10 made 71 rough relaxations in a cell of 48 sites at one k-point, from different sites, remade bonds, random moves and net spins, and from the lowest neutral shapes among 120 relaxations in a learned potential. The search had no starts from the learned potential PET-MAD. In 3,051 other cases its starts gave a neutral form over 0.1 eV (4% of a typical gap) below the other first starts' in 1.0%, and such a form of another defect in 2.4%. That test covered only neutral states. r²SCAN+rVV10 relaxed the lowest few at each charge in the main cell of 108 sites at Γ, and HSE06, which has no dispersion here, relaxed the lowest few of those, and each charge's shape at the next. r²SCAN+rVV10 also tried HSE06's lowest. rev-vdW-DF2 relaxed only r²SCAN+rVV10's lowest, or failing that HSE06's. Each of these three functionals has its own lattice, which is held. Forces were brought under 0.025 eV/Å. The charges from −2 to +2 were tried. The screened hybrid is a single point on HSE06's structure. It is r²SCAN with a share of exact exchange that follows the sheet's calculated screening, from 6% at short range to 100% at long range. Spin–orbit coupling is only in the values that name it, which are single points with any moment along the normal. Each listed charge's lowest state in the main cell was tested by our DFT code's search for lower electronic states. A charged cell is corrected to a lone defect by our own form of the dielectric-slab correction (after Komsa and others, Phys. Rev. X 4, 031044), with r²SCAN+rVV10's static polarisabilities and the far atoms' potentials.", "lab_check_and_known_error": "This kind missed its lab check for levels, sites and ionisation energies, and passed it for the type of doping. The levels were measured by tunnelling in Mo and W dichalcogenides on substrates, while these sheets are free, and are themselves uncertain by 0.1 to 0.35 eV. With spin–orbit shifts added, HSE06's one-electron levels missed 21 measured depths by 0.30 eV on average (14% of the gap, against a mark of 10%), mostly by being shallower, and ordered 87% of clearly different pairs rightly. Its charge transition levels missed 12 by 0.29 eV (15%), the screened hybrid's by 0.27 (14%), and both ordered only 55% rightly. HSE06 had the measured type of doping in 24 of 26 cases, and the site, shape or spin in 10 of 14, some of them measured on thicker crystals, and two hosts' ionisation energies missed by 3% on average. Before doubtful measurements were set aside those were 25 of 29, 10 of 15 and, for three hosts, 6%. No formation energy was checked against a measurement. In r²SCAN+rVV10, and mostly in Mo and W dichalcogenides, a cell about twice as large moved formation energies and levels by 0.02 eV on average (under 1% of the mean energy or gap), though a shallow carrier's can move by 0.2. In that functional VASP repeated 49 formation energies to 0.02 eV on average (0.7% of their mean size), and 99 levels to under 0.01 eV (0.3% of the gap). In 59 cases from across this kind, a search with three times the starts found an HSE06 state that was over 0.1 eV lower (4% of a typical gap) at 10 of 195 charges, by up to 0.85 eV, though at none in a Mo or W dichalcogenide.", "definitions": "A defect counts as named while its guests stay near their sites and no other atom leaves its own by most of a bond. Other defects of the same atoms, such as swaps, weren't searched in full. Charge transition levels are thermodynamic, between the lowest shapes and spins found at each charge, and include the weakly screened energy of charging a sheet in vacuum. Of the band gaps, only the screened hybrid's and G₀W₀'s have that energy too, so a level just beyond another method's edge (a negative depth) can be inside a free sheet's gap. The screened hybrid's depths can be a few tenths of an eV too large, as its gap is mostly wider than G₀W₀'s and lacks spin–orbit coupling. A substrate or a dielectric would narrow the gap, and make donors and acceptors shallower. A carrier spreads over the cell if its mean weight on the outer half of the atoms is over 60% of that on all. A charge that is only such a carrier isn't counted, and a method that doesn't hold a charge has no value for its levels. A defect that is positive at mid-gap acts as a donor, and one that is negative as an acceptor, while a neutral one may still be a deep trap. There two charges are given where a level lies within 0.1 eV, and a neutral defect's spread carrier counts as given up. The screening length is 2π times the in-plane polarisability. One-electron levels are Kohn–Sham eigenvalues above that method's valence band, aligned by the far atoms with no charge correction. They're among the ten bands on either side of the last filled one, less those that spread over the cell. Without spin or spin–orbit coupling each holds two electrons. HSE06's solid reservoirs have r²SCAN+rVV10's cells, which are scaled to its own minimum unless they hold layers, chains or molecules. In a limit that is rich in one of the host's elements, the monolayer sets the other's, and no further compound is considered. A method in which the monolayer is unstable against its elements has no such limits. Heights count from the bent sheet, and nearest atoms are in Å from the defect's middle, with z along the normal. Moments are Hirshfeld's. A small v is a vacancy.", "notes": ["At the charge +2, r²SCAN+rVV10 didn't hold a further hole at the defect.", "At the charge -1, r²SCAN+rVV10 didn't hold a further electron at the defect.", "At the charge -2, r²SCAN+rVV10 didn't hold a further electron at the defect."], "host_values": {"vacuum": "Energies count from the mean of the two faces' vacuum levels. In HSE06 that of the S face, at positive z, lies 0.78 eV above the Se face's.", "lattice_constants_Å": {"HSE06": [3.215], "r²SCAN+rVV10": [3.237], "rev-vdW-DF2": [3.236]}, "bonds_in_HSE06_Å": {"Mo–S": [2.4], "Mo–Se": [2.5]}, "band_gap_eV": {"HSE06": 2.1, "screened hybrid": 2.59, "r²SCAN+rVV10": 1.67, "rev-vdW-DF2": 1.61, "r²SCAN+rVV10 with spin–orbit coupling": 1.6, "G₀W₀ from r²SCAN, on HSE06's structure": 2.33}, "valence_band_from_the_vacuum_eV": {"HSE06": -6.07, "screened hybrid": -6.33, "r²SCAN+rVV10": -5.88, "rev-vdW-DF2": -5.86, "r²SCAN+rVV10 with spin–orbit coupling": -5.82}, "static_screening_length_in_r²SCAN+rVV10_Å": 46.3, "formation_energy_eV_per_formula_unit": {"HSE06": -2.58, "r²SCAN+rVV10": -2.38, "rev-vdW-DF2": -2.23}}, "formation_energy_when_neutral_eV": {"caution": "Some of these results are doubtful; see the notes after them.", "from bcc Li": {"HSE06": 0.33, "r²SCAN+rVV10": 0.13, "rev-vdW-DF2": 0.24}, "notes_on_the_results": {"caution": ["The defect overlaps its images, so this value depends on the cell's size. In r²SCAN+rVV10 it moves by +0.13 eV from Γ to the zone's boundary."]}}, "energy_released_as_the_free_neutral_atom_joins_the_sheet_eV": {"HSE06": 1.23, "r²SCAN+rVV10": 1.49, "rev-vdW-DF2": 1.32}, "charge_with_the_Fermi_level_at_mid_gap": {"HSE06": "+1", "screened hybrid": "+1", "r²SCAN+rVV10": "+1", "rev-vdW-DF2": "+1"}, "charges_stable_within_the_gap": {"HSE06": [1, 0], "screened hybrid": [1, 0]}, "charge_transition_levels": [{"transition": "(+1/0)", "caution": "Some of these results are doubtful; see the notes after them.", "from_the_vacuum_eV": {"HSE06": -4.47, "screened hybrid": -4.48, "r²SCAN+rVV10": -4.61, "rev-vdW-DF2": -4.65, "r²SCAN+rVV10 with spin–orbit coupling": -4.61}, "above_the_valence_band_eV": {"HSE06": 1.59, "screened hybrid": 1.86, "r²SCAN+rVV10": 1.27, "rev-vdW-DF2": 1.21, "r²SCAN+rVV10 with spin–orbit coupling": 1.21}, "below_the_conduction_band_eV": {"HSE06": 0.51, "screened hybrid": 0.74, "r²SCAN+rVV10": 0.4, "rev-vdW-DF2": 0.4, "r²SCAN+rVV10 with spin–orbit coupling": 0.39}, "notes_on_the_results": {"caution": ["The defect overlaps its images, so this value depends on the cell's size. In r²SCAN+rVV10 it moves by +0.12 eV from Γ to the zone's boundary. In r²SCAN+rVV10 with spin–orbit coupling a carrier spreads over the cell, unlike in HSE06."]}}], "agreement_of_the_methods": "HSE06, r²SCAN+rVV10 and rev-vdW-DF2 agree on the sign of the formation energy from the elements, and span 0.20 eV, or 61% of the largest. HSE06, screened hybrid, r²SCAN+rVV10 and rev-vdW-DF2 agree on its charge at mid-gap. From the vacuum, the 4 functionals' (+1/0) levels span 0.18 eV, or 9% of HSE06's gap.", "states": [{"charge": 1, "method": "HSE06", "net_spin_μB": 0, "structure": "One Li lies 1.64 Å beyond the sheet's outer plane of atoms, in line with a site of Mo along the normal, with 3 Se at 2.50 Å and 1 Mo at 3.30 Å.", "Bader_charges_e": ["Li +0.91"], "one_electron_levels_in_the_gap_eV": {"HSE06": [], "r²SCAN+rVV10 with spin–orbit coupling": []}, "charge_correction_eV": 0.88, "nearest_atoms": ["Li 0.00 0.00 -3.26", "Se -1.64 -0.95 -1.62", "Se 1.64 -0.95 -1.62", "Se 0.00 1.90 -1.62", "Mo 0.00 0.00 0.04"], "next_states_found": [{"higher_by_eV": {"HSE06": 0.15}, "net_spin_μB": 0, "structure": "One Li lies 1.77 Å beyond the sheet's outer plane of atoms, in a hollow, with 3 Se at 2.58 Å."}]}, {"charge": 0, "method": "HSE06", "net_spin_μB": 1, "structure": "One Li lies 1.57 Å beyond the sheet's outer plane of atoms, in line with a site of Mo along the normal, with 3 Se at 2.47 Å and 1 Mo at 3.26 Å.", "largest_moments_μB": ["Mo 0.48", "Mo 0.06", "Mo 0.06", "Mo 0.05"], "Bader_charges_e": ["Li +0.89"], "one_electron_levels_in_the_gap_eV": {"HSE06": ["1.71: up, filled, 75% on Mo, 12% on Se, 11% on S"], "r²SCAN+rVV10 with spin–orbit coupling": []}, "nearest_atoms": ["Li 0.00 0.00 -3.19", "Se 1.64 -0.94 -1.61", "Se -1.64 -0.95 -1.61", "Se 0.00 1.90 -1.61", "Mo 0.00 0.01 0.07"], "next_states_found": [{"higher_by_eV": {"HSE06": 0.16}, "net_spin_μB": 1, "structure": "One Li lies 1.66 Å beyond the sheet's outer plane of atoms, in a hollow, with 3 Se at 2.46 and 2.53 (×2) Å."}]}], "lowest_neutral_shapes_of_the_search": [{"method": "r²SCAN+rVV10, roughly, in the small cell", "above_the_lowest_eV": 0.0, "net_spin_μB": 1, "structure": "One Li lies 1.58 Å beyond the sheet's outer plane of atoms, in line with a site of Mo along the normal, with 3 Se at 2.47 Å and 1 Mo at 3.26 Å."}, {"method": "r²SCAN+rVV10, roughly, in the small cell", "above_the_lowest_eV": 0.16, "net_spin_μB": 1, "structure": "One Li lies 1.79 Å beyond the sheet's outer plane of atoms, in a hollow, with 3 Se at 2.56 Å."}], "run_times": ["r²SCAN+rVV10 single point in our DFT code (48 atoms): 18 s on 4 vCPUs (AMD EPYC).", "r²SCAN+rVV10 rough relaxations of the search, up to eight in turn, in our DFT code, 14 runs (49 atoms): 267 to 9,095 s each on 4 vCPUs (AMD EPYC 9755).", "relaxations with a learned potential, and not DFT (49 atoms): 4 s on one shared H100.", "r²SCAN+rVV10 single point in our DFT code, 4 runs (108 to 109 atoms): 32 to 161 s each on 16 vCPUs (AMD EPYC, AMD EPYC 9755, Intel Xeon 6975P-C).", "r²SCAN+rVV10 relaxation in our DFT code, 14 runs (109 atoms): 89 to 2,667 s each on 16 vCPUs (AMD EPYC 9755).", "HSE06 single point in our DFT code (108 atoms): 18 s on one H200.", "HSE06 relaxation in our DFT code, 4 runs (109 atoms): 13 to 41 s each on one H100.", "HSE06 search for a lower electronic state in our DFT code, 2 runs (109 atoms): 43 to 52 s each on one H100.", "r²SCAN+rVV10 search for a lower electronic state in our DFT code, 2 runs (109 atoms): 611 to 675 s each on 16 vCPUs (AMD EPYC 9755).", "screened hybrid single point in our DFT code (108 atoms): 24 s on one H200.", "screened hybrid single point with a search for a lower electronic state in our DFT code, 2 runs (109 atoms): 36 to 106 s each on one H100.", "rev-vdW-DF2 single point in our DFT code (108 atoms): 30 s on 16 vCPUs (AMD EPYC).", "rev-vdW-DF2 relaxation with a search for a lower electronic state in our DFT code, 2 runs (109 atoms): 104 to 345 s each on 16 vCPUs (AMD EPYC 9755).", "r²SCAN+rVV10 spin–orbit single point in our DFT code (108 atoms): 14 s on one H200.", "r²SCAN+rVV10 spin–orbit single point with a search for a lower electronic state in our DFT code, 2 runs (109 atoms): 19 to 48 s each on one H100."]}